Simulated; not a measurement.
{"material": "amorphous SiO₂/largely crystalline HfO₂ with an oxide layer of 75% V and 25% Mg", "family": "dipole layers between amorphous silica and largely crystalline hafnia", "design": {"dopant": "Mg", "codopant": "V", "share": 75}, "added_cations_1e14_per_cm2": {"Mg": 1.81, "V": 5.44}, "method": "Learned potentials made this structure. NEP89 quenched the two films, and PET-MAD relaxed them, and then, with every mass set to 25 u, melted the middle of the stack at 5000 K, held it at 3200 K for 4.5 ps, cooled it to 1400 K in 9 ps and then to 100 K, and relaxed it. r²SCAN at 500 eV (PAW, Γ point, dipole correction) then relaxed it for up to 12 steps, towards 0.12 eV/Å. Atoms tagged 0 stayed where the potentials put them, and those tagged 2 moved as one body. The undoped stacks' and crystalline oxides' values were calculated beforehand in the DFT code, with the same PAW files. A threshold shift is the vacuum step of a blank, which is the same stack with a layer of HfO₂, less this stack's.", "check_against_measurements": "This method missed its check: for six elements, differences between mean shifts were 0.32 V off, where 0.25 was allowed and predicting no change gives 0.44. That supports a large change's direction, and not its size. The other quantities are unchecked. No measured shift was compared for V.", "limits": "There is no silicon channel, gate metal or fixed charge, and the layer was put at the interface by hand. The potentials have no explicit long-range electrostatics. PET-MAD's energies favour large dipoles more than r²SCAN's do, so it probably exaggerates differences between layers. The slab's free faces can set its gap. The melt's height is fixed by an assumed volume for each oxide, which the added thickness mostly repeats.", "note": "This is one small glass. Its step scatters from glass to glass by 0.6 to 1.2 V, depending on the layer, so only the mean of many is a prediction. A state's shares are as the DFT code divides it among the atoms, and another division would give other shares.", "zero_of_the_shifts": "The blank only adds HfO₂ to HfO₂, which should shift nothing, yet its vacuum step lies 0.26 ± 0.05 V from that of the stack with no layer, for an unknown cause. So the zero of these shifts is unsure by about that much, and those from the blank were mostly more negative than the measured ones. This layer's mean shift is negative from the blank and positive from the stack with no layer, so the calculation doesn't show which way it moves a threshold.", "threshold_shift_of_all_cells_V": {"mean": -0.154, "standard_error": 0.07, "cells": 122, "mean_from_the_stack_with_no_layer": 0.121}, "r2SCAN": {"vacuum_step_hafnia_less_silica_eV": -0.757, "slab_gap_eV": 1.307, "highest_filled_state_shares": {"O": 0.96, "Si": 0.0, "Hf": 0.04, "V": 0.0, "Mg": 0.0}, "lowest_empty_state_shares": {"O": 0.25, "Si": 0.0, "Hf": 0.03, "V": 0.72, "Mg": 0.0}, "threshold_shift_V": -0.903, "largest_force_left_eV_per_angstrom": 0.461, "dopants": {"Mg": {"effective_coordination_number": 3.83, "oxygen_bond_angstrom": 1.992, "share_of_its_oxygens_on_Si": 0.0, "share_of_its_oxygens_on_Hf": 0.57}, "V": {"effective_coordination_number": 3.83, "oxygen_bond_angstrom": 1.718, "share_of_its_oxygens_on_Si": 0.17, "share_of_its_oxygens_on_Hf": 0.65}}, "Si_O_Si_bridges": 46, "oxygens_on_one_Si": 5, "O_O_bonds": 0}, "structure_from_the_learned_potentials": {"cell_angstrom": [10.5, 10.5, 30.0], "elements": "O O O O O O Si O O O O Si O Si O O O O O O Si Si O O O Si O O Si Si O O Si O O O Si Si O O O Si O Si O Si O O O O O Si Si Si O O Si Si O Si O Si O Si O O O Si O O O Si O Hf Hf O O Hf O Hf Hf O O Hf O O Hf O O O O O Hf Hf Hf O O O O O O Hf O Hf O O O Hf O Hf O Hf Hf Hf O O Hf O O O O O O Hf O O O O O O O O Hf O O O Hf Hf O O Hf Hf O O V O O O V O O V O Mg O V O O O O O O O V Mg O O O V", "tags": "0111001010010010101010111001010000101100101101000110011100100100110111011222112211222222211111112221222212221112211111212111122211211221212221111111111111111111111111111", "positions_angstrom": [[5.513, 0.102, 5.799], [9.805, 0.688, 10.204], [10.307, 6.611, 12.505], [6.093, 7.132, 10.515], [1.048, 9.253, 6.562], [4.401, 6.578, 8.687], [4.33, 3.681, 9.95], [0.268, 1.223, 5.758], [5.074, 0.572, 12.453], [9.171, 1.807, 7.744], [7.974, 6.078, 5.629], [5.008, 2.182, 12.694], [6.774, 4.021, 6.608], [9.333, 6.546, 8.371], [7.63, 0.443, 12.696], [2.059, 8.61, 8.876], [9.44, 8.828, 11.144], [5.366, 3.629, 8.689], [9.305, 6.511, 9.98], [2.837, 3.448, 9.249], [4.96, 7.772, 9.586], [8.251, 4.642, 6.408], [4.309, 5.072, 10.822], [7.917, 6.872, 12.22], [3.577, 4.15, 13.142], [6.03, 10.327, 8.813], [4.247, 4.987, 6.645], [6.486, 10.472, 10.354], [10.263, 1.562, 8.896], [2.248, 8.669, 10.441], [8.074, 7.434, 7.816], [4.642, 2.486, 6.39], [9.298, 1.867, 6.124], [9.106, 3.44, 5.686], [10.206, 10.488, 12.905], [2.879, 0.58, 6.298], [6.335, 10.268, 11.952], [1.333, 6.149, 11.912], [4.71, 0.629, 8.272], [7.489, 8.835, 5.703], [4.151, 2.045, 14.09], [4.408, 0.924, 6.682], [1.337, 7.486, 10.952], [2.034, 3.552, 13.142], [7.22, 0.104, 7.759], [4.067, 5.503, 12.37], [5.75, 8.758, 8.576], [9.016, 5.047, 7.797], [2.831, 7.26, 6.742], [1.809, 2.799, 11.712], [1.506, 9.984, 11.062], [1.318, 0.357, 6.678], [1.547, 7.996, 7.468], [1.539, 3.552, 10.26], [2.835, 6.514, 12.533], [1.293, 5.077, 10.68], [7.268, 7.373, 6.383], [4.265, 6.544, 7.065], [6.101, 8.762, 12.56], [5.257, 3.793, 7.077], [1.049, 0.831, 8.215], [6.375, 7.227, 12.076], [5.643, 7.14, 6.423], [7.098, 10.354, 6.147], [4.677, 2.62, 11.14], [3.877, 8.528, 10.575], [0.276, 7.023, 7.751], [10.395, 10.142, 11.296], [5.42, 6.225, 12.931], [0.252, 2.979, 9.504], [8.124, 0.929, 5.486], [9.263, 7.245, 11.409], [2.821, 1.913, 16.69], [0.5, 1.859, 24.084], [0.5, 7.114, 24.082], [5.753, 3.012, 24.505], [10.319, 7.621, 15.036], [6.068, 3.258, 18.788], [9.254, 8.264, 24.507], [9.251, 9.699, 22.978], [7.494, 0.846, 16.923], [6.701, 9.869, 17.911], [2.245, 8.262, 24.508], [7.5, 7.116, 24.087], [7.5, 0.61, 22.497], [3.999, 0.61, 22.495], [2.25, 4.448, 22.985], [5.751, 8.264, 24.514], [9.251, 5.822, 24.456], [5.872, 4.664, 20.693], [4.735, 2.258, 19.854], [4.353, 7.345, 20.066], [10.138, 5.732, 14.629], [0.21, 9.052, 16.314], [5.577, 8.656, 19.127], [6.401, 2.916, 13.142], [7.504, 3.336, 22.691], [4.0, 5.861, 22.5], [0.503, 5.853, 22.502], [9.06, 0.137, 15.585], [0.502, 3.327, 22.693], [4.0, 7.112, 24.086], [5.747, 0.572, 24.452], [2.249, 9.697, 22.977], [9.211, 8.649, 17.443], [0.5, 8.577, 22.684], [2.253, 5.82, 24.457], [5.752, 4.453, 22.981], [9.268, 4.597, 20.945], [4.009, 0.574, 20.438], [1.253, 7.485, 20.077], [5.75, 9.7, 22.983], [9.254, 4.45, 22.984], [7.708, 5.718, 20.407], [7.629, 4.723, 18.562], [2.438, 5.719, 18.392], [4.547, 1.174, 15.769], [5.549, 9.878, 20.736], [2.248, 3.009, 24.513], [3.752, 9.79, 15.92], [4.001, 3.335, 22.696], [6.196, 4.546, 15.374], [3.898, 10.048, 18.61], [3.983, 5.486, 20.048], [4.91, 4.767, 18.278], [9.249, 0.569, 24.451], [4.001, 8.584, 22.698], [0.5, 0.603, 22.499], [8.544, 4.695, 13.909], [7.976, 2.209, 18.359], [7.499, 5.862, 22.503], [1.381, 9.531, 18.102], [8.296, 6.947, 17.654], [9.251, 3.012, 24.51], [5.748, 5.822, 24.455], [6.729, 7.215, 16.413], [7.501, 1.866, 24.08], [0.478, 5.506, 20.19], [7.499, 8.584, 22.696], [2.249, 0.567, 24.449], [3.999, 1.862, 24.081], [9.234, 3.693, 17.582], [9.99, 9.553, 20.31], [6.976, 7.274, 19.268], [8.745, 10.284, 13.884], [1.216, 0.136, 15.485], [4.349, 7.813, 17.516], [0.033, 2.266, 16.764], [7.284, 3.696, 14.505], [1.939, 7.811, 16.543], [3.622, 5.738, 15.846], [1.353, 1.778, 15.859], [6.287, 0.184, 15.329], [5.374, 5.823, 16.653], [0.134, 4.177, 18.758], [3.198, 9.018, 17.317], [1.094, 4.885, 13.229], [1.486, 2.629, 14.33], [8.184, 8.775, 14.056], [8.047, 2.669, 15.664], [9.091, 5.452, 16.466], [9.351, 6.579, 19.414], [5.72, 2.053, 17.126], [0.98, 9.131, 19.855], [6.52, 8.739, 15.297], [2.227, 10.058, 20.78], [1.053, 5.102, 15.957], [2.283, 4.704, 20.832], [2.272, 6.014, 16.732]]}, "structure_after_r2SCAN": {"cell_angstrom": [10.5, 10.5, 30.0], "elements": "O O O O O O Si O O O O Si O Si O O O O O O Si Si O O O Si O O Si Si O O Si O O O Si Si O O O Si O Si O Si O O O O O Si Si Si O O Si Si O Si O Si O Si O O O Si O O O Si O Hf Hf O O Hf O Hf Hf O O Hf O O Hf O O O O O Hf Hf Hf O O O O O O Hf O Hf O O O Hf O Hf O Hf Hf Hf O O Hf O O O O O O Hf O O O O O O O O Hf O O O Hf Hf O O Hf Hf O O V O O O V O O V O Mg O V O O O O O O O V Mg O O O V", "tags": "0111001010010010101010111001010000101100101101000110011100100100110111011222112211222222211111112221222212221112211111212111122211211221212221111111111111111111111111111", "positions_angstrom": [[5.513, 0.102, 5.799], [9.84, 0.684, 10.215], [10.42, 6.555, 12.523], [6.14, 7.092, 10.491], [1.048, 9.253, 6.562], [4.401, 6.578, 8.687], [4.334, 3.663, 9.933], [0.268, 1.223, 5.758], [5.175, 0.599, 12.443], [9.171, 1.807, 7.744], [7.974, 6.078, 5.629], [5.256, 2.227, 12.593], [6.774, 4.021, 6.608], [9.333, 6.546, 8.371], [7.727, 0.389, 12.626], [2.059, 8.61, 8.876], [9.54, 8.806, 11.198], [5.366, 3.629, 8.689], [9.352, 6.527, 9.982], [2.837, 3.448, 9.249], [4.996, 7.755, 9.589], [8.251, 4.642, 6.408], [4.353, 5.058, 10.786], [8.003, 6.84, 12.228], [3.716, 4.075, 13.058], [6.03, 10.327, 8.813], [4.247, 4.987, 6.645], [6.515, 10.489, 10.332], [10.263, 1.562, 8.896], [2.293, 8.691, 10.436], [8.074, 7.434, 7.816], [4.642, 2.486, 6.39], [9.298, 1.867, 6.124], [9.106, 3.44, 5.686], [10.239, 10.546, 12.936], [2.879, 0.58, 6.298], [6.408, 10.246, 11.931], [1.43, 6.127, 11.894], [4.71, 0.629, 8.272], [7.489, 8.835, 5.703], [4.717, 2.199, 14.149], [4.408, 0.924, 6.682], [1.438, 7.486, 10.987], [2.192, 3.48, 13.027], [7.22, 0.104, 7.759], [4.175, 5.472, 12.342], [5.75, 8.758, 8.576], [9.016, 5.047, 7.797], [2.831, 7.26, 6.742], [1.849, 2.758, 11.622], [1.547, 9.992, 11.079], [1.318, 0.357, 6.678], [1.547, 7.996, 7.468], [1.534, 3.554, 10.218], [2.928, 6.457, 12.546], [1.328, 5.079, 10.649], [7.268, 7.373, 6.383], [4.265, 6.544, 7.065], [6.182, 8.738, 12.475], [5.257, 3.793, 7.077], [1.049, 0.831, 8.215], [6.465, 7.205, 12.049], [5.643, 7.14, 6.423], [7.098, 10.354, 6.147], [4.712, 2.581, 11.085], [3.92, 8.537, 10.562], [0.276, 7.023, 7.751], [10.437, 10.159, 11.334], [5.527, 6.177, 12.895], [0.236, 2.997, 9.475], [8.124, 0.929, 5.486], [9.364, 7.219, 11.442], [3.221, 1.984, 16.581], [1.26, 1.73, 24.079], [1.261, 6.985, 24.077], [6.513, 2.883, 24.5], [10.604, 7.49, 15.129], [6.723, 3.131, 18.797], [10.014, 8.134, 24.502], [10.012, 9.57, 22.973], [8.027, 0.806, 16.794], [7.3, 9.64, 17.644], [3.006, 8.132, 24.503], [8.26, 6.986, 24.082], [8.26, 0.481, 22.492], [4.76, 0.48, 22.49], [3.011, 4.319, 22.98], [6.511, 8.134, 24.51], [10.011, 5.692, 24.45], [6.579, 4.582, 20.706], [5.466, 2.122, 19.921], [5.006, 7.235, 19.886], [10.514, 5.592, 14.702], [0.671, 8.967, 16.285], [6.249, 8.523, 19.051], [6.676, 3.033, 12.749], [8.264, 3.207, 22.686], [4.761, 5.732, 22.495], [1.264, 5.723, 22.498], [9.479, -0.148, 15.699], [1.262, 3.198, 22.688], [4.76, 6.983, 24.082], [6.508, 0.443, 24.447], [3.01, 9.568, 22.972], [9.92, 8.507, 17.646], [1.261, 8.447, 22.679], [3.013, 5.69, 24.452], [6.512, 4.323, 22.976], [9.979, 4.488, 20.944], [4.731, 0.422, 20.443], [1.906, 7.364, 20.056], [6.51, 9.571, 22.978], [10.014, 4.321, 22.979], [8.407, 5.622, 20.425], [8.249, 4.583, 18.655], [3.08, 5.672, 18.301], [5.033, 1.234, 15.761], [6.276, 9.728, 20.672], [3.009, 2.88, 24.508], [4.045, 9.944, 15.929], [4.761, 3.206, 22.691], [6.711, 4.162, 15.341], [4.549, 9.988, 18.597], [4.711, 5.369, 20.033], [5.56, 4.623, 18.273], [10.01, 0.44, 24.446], [4.762, 8.454, 22.693], [1.26, 0.473, 22.494], [8.977, 4.486, 13.906], [8.589, 2.109, 18.239], [8.26, 5.733, 22.498], [1.998, 9.472, 18.137], [8.984, 6.819, 17.668], [10.011, 2.882, 24.505], [6.509, 5.692, 24.45], [7.375, 6.928, 16.459], [8.261, 1.737, 24.075], [1.229, 5.369, 20.239], [8.26, 8.454, 22.691], [3.009, 0.438, 24.444], [4.76, 1.733, 24.076], [9.987, 3.641, 17.883], [10.668, 9.425, 20.419], [7.757, 7.24, 19.333], [8.788, 10.35, 13.955], [1.572, 0.145, 15.509], [5.056, 7.929, 17.268], [0.352, 2.346, 16.597], [7.665, 3.443, 14.214], [2.492, 7.785, 16.489], [4.253, 5.725, 15.788], [1.745, 1.78, 15.791], [6.652, 0.052, 15.294], [6.013, 5.541, 16.562], [1.05, 3.877, 18.912], [3.747, 9.031, 17.299], [1.245, 4.787, 13.184], [1.848, 2.464, 14.197], [8.356, 8.806, 14.056], [8.272, 2.026, 14.965], [9.704, 5.189, 16.567], [10.104, 6.271, 19.284], [6.261, 1.987, 17.141], [1.644, 9.019, 19.884], [6.893, 8.671, 15.81], [2.963, 9.868, 20.779], [1.65, 5.111, 15.859], [3.04, 4.599, 20.827], [2.884, 5.997, 16.656]]}, "run_times": ["melt and quench of 2 cells with the learned potential PET-MAD, 64 runs (169 atoms): 4,422 to 5,879 s each on 4 vCPUs (AMD EPYC).", "r²SCAN relaxation, 128 runs (169 atoms): 109 to 1,428 s each on 16 vCPUs (AMD EPYC, Intel Xeon).", "HSE06 single point, 4 runs (169 atoms): 686 to 1,022 s each on 16 vCPUs (AMD EPYC)."]}